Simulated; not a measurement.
{"formula": "Cu2ZnSnS4", "space_group": "P-42m", "property": "band gap under pressure", "method": {"name": "r²SCAN, from cells of slightly less and more volume with the shape and atoms relaxed, at 0 K", "program": "dft", "known_error": "In our tests of r²SCAN on nine mostly stiff crystals without moments, the gap's dE/d ln V was on average 1.0 eV from the measured one and its dE/dP 7 meV per GPa, though a soft crystal's error per GPa can be many times that."}, "notes": ["The slopes leave out spin–orbit coupling, which can change them.", "The remaining notes are on the crystal's structure and ground state.", "r²SCAN puts Cu's and Ag's filled d levels too high, so such a compound's gap is typically 0.6 to 1.1 eV too narrow, and can close."], "structure": {"cell": {"a": 5.405, "c": 5.426}, "sites": [["Cu", "2e", 0.5, 0, 0], ["Zn", "1b", 0.5, 0.5, 0.5], ["Sn", "1c", 0, 0, 0.5], ["S", "4n", 0.2578, 0.2578, 0.2345]], "relaxed_in": "r²SCAN", "starting_structure": "a calculated one from the Open Quantum Materials Database"}, "values": {"gap_slope_with_pressure_meV_per_GPa": 25.7, "gap_slope_with_log_volume_eV": -2.0, "least_direct_gap_slope_with_log_volume_eV": -2.52, "hydrostatic_bulk_modulus_GPa": 77.7}, "measured": ["Measured on Cu2ZnSnS4 (ordered kesterite, I-4): bulk modulus 74 GPa (300 K, high-pressure powder XRD)."], "ground_state": {"method": "r²SCAN", "program": "dft", "energy_above_hull_meV_per_atom": 6, "band_gap_eV": 0.19, "band_gap_with_spin_orbit_eV": 0.18, "magnetic_order": "none"}, "notes_on_the_results": {"notes": ["With 1% less and more volume (steps of 0.01 in ln V), and the shape and atoms relaxed, the pressure changes by +0.80 and −0.76 GPa, which is a bulk modulus of 77.7 GPa. Each 1% of volume changes a by 0.33% and c by 0.34%.", "The r²SCAN gap changes by +20 meV when squeezed and by −20 meV when stretched, so dE/d ln V is −2.00 eV and dE/dP is 25.7 meV per GPa.", "The least direct gap changes by +25 meV when squeezed and by −25 meV when stretched, so its dE/d ln V is −2.52 eV and its dE/dP is 32.5 meV per GPa."]}, "run_times": {"this_property": ["r²SCAN relaxation in a fixed cell, 5 runs (8 atoms, 250 k-points): from 13 s (1 step) to 20 s (2 steps) on 4 vCPUs (AMD EPYC), summing to 86 s.", "r²SCAN single point with band energies, 3 runs (8 atoms, 128 k-points, bands at 98 k-points): 21 to 24 s each on 4 vCPUs (AMD EPYC), summing to 68 s.", "Together these used 10 vCPU-minutes."]}}